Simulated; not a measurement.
{"formula": "CaInGa6", "space_group": "Pmm2", "property": "orbital make-up of the electronic states", "method": {"name": "r²SCAN, with Löwdin's projections of the states", "program": "our DFT code", "known_error": "In our tests on 61 crystals, our DFT code and VASP agreed within 0.05 eV on a centre and 1 point on a share nine times in ten, but another choice of orbitals often changes a share by 10 to 60% of itself, and typically moves a centre by 0.1 eV, or by 0.3 for an early metal's d and 0.7 for a metal's p."}, "notes": ["Our DFT code projects the states on free atoms' orbitals, made orthogonal by Löwdin's method, and our own script averages over energy, so counts and shares are approximate.", "A shell's centre is the mean energy of the middle 80% of its filled states, over all its element's atoms, and its marks are the means around their 10% and 90% points. Its count includes its share of the bonds, so a formally empty shell has one too.", "Energies are from the Fermi level, and states are counted down to −17 eV. A shell may have gaps between its marks, so its centre is a mean and needn't be a level. Weight in a distant band can pull a mark far out, and the centre too.", "Densities of states are of both spins, and are converged to about 5%, except beside narrow peaks and in dips. Those at the Fermi level are averaged over about 0.1 eV, so beside a steep edge they take in its tail.", "The rest of the states lies in shells that aren't named, such as most elements' outer s, or in no orbital, as between the atoms. Most metals' empty p shells aren't projected on, so their neighbours' counts and shares take in part of that weight.", "The empty d shell of Ca is projected on for the shares, and not for the counts.", "The d shell of Ca is wide enough to take in part of the neighbours' states, so its weight at the Fermi level can be too high.", "These states are calculated without spin–orbit coupling, which would split In 5p."], "values": {"filled_shells": {"In 5s": {"electrons_per_atom": 1.4, "centre_eV": -4.26, "lower_mark_eV": -8.0, "upper_mark_eV": -0.9}, "In 5p": {"electrons_per_atom": 1.6, "centre_eV": -3.32, "lower_mark_eV": -8.4, "upper_mark_eV": -0.6}, "Ga 4s": {"electrons_per_atom": 1.1, "centre_eV": -6.0, "lower_mark_eV": -10.2, "upper_mark_eV": -1.6}, "Ga 4p": {"electrons_per_atom": 2.1, "centre_eV": -3.75, "lower_mark_eV": -8.7, "upper_mark_eV": -0.7}}, "states_at_the_fermi_level_per_eV_per_atom": 0.29, "mean_states_per_eV_per_atom_in_ranges_from_the_fermi_level": {"−1.5 to 0 eV": 0.38, "−0.3 to 0 eV": 0.31, "0 to 0.3 eV": 0.3, "0 to 1.5 eV": 0.37}, "shares_at_the_fermi_level_percent": {"Ga 4p": 55, "Ga 4s": 15, "Ca 3d": 13, "In 5p": 10, "In 5s": 5, "the rest": 3}, "states_at_the_fermi_level_per_eV_per_atom_of_its_element": {"Ca 3d": 0.29, "In 5s": 0.11, "In 5p": 0.23, "Ga 4s": 0.057, "Ga 4p": 0.21}}, "structure": {"cell": {"a": 4.028, "b": 5.909, "c": 6.924}, "sites": [["Ca", "1a", 0, 0, 0], ["In", "1d", 0.5, 0.5, 0.1059], ["Ga", "1b", 0, 0.5, 0.7808], ["Ga", "1c", 0.5, 0, 0.3424], ["Ga", "2g", 0, 0.2822, 0.4182], ["Ga", "2h", 0.5, 0.2221, 0.6936]], "relaxed_in": "r²SCAN", "starting_structure": "a calculated one from the Alexandria database"}, "ground_state": {"method": "r²SCAN", "program": "our DFT code", "energy_above_hull_meV_per_atom": 90, "magnetic_order": "none"}, "notes_on_the_results": {"notes": ["Within 1.5 eV of the Fermi level the density of states, per eV and atom and averaged over about 0.1 eV, is highest (0.46) at +1.25 eV. Within 1.5 eV of the Fermi level it is lowest (0.29) at the Fermi level."]}, "run_times": {"this_property": ["Our DFT code, r²SCAN single point with density of states, 2 runs (8 atoms, 270 k-points, 1,760-point k-mesh for the density of states): 34 to 36 s each on 16 vCPUs (AMD EPYC).", "Of these, the runs added for the analysis of the shells (methods run: r²SCAN) used 9.6 vCPU-minutes.", "Of these, the runs added for the analysis of the Fermi level (methods run: r²SCAN) used 9.1 vCPU-minutes.", "A calculation may also rest on runs that weren't added for it."]}}